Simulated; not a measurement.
{"property": "binding energies and charge levels of a defect pair", "host": "4H-SiC", "formula": "SiC", "space_group": "P6_3mc", "defect": "C on a site of Si next to N on a site of C", "symbol": "C_Si–N_C", "method": "The defects' values and the gaps are calculated by DFT, and not measured. The main ones are the hybrid HSE06's, with r²SCAN's beside them where those were obtained. The program is the DFT code, a plane-wave PAW code, at 420 eV, with one mean-value k-point in each supercell. In every functional the cell is held at r²SCAN's lattice, and the host's sites and the distances between them are r²SCAN's. At each charge r²SCAN relaxed many starts in the small cell (sites, bonds made or broken, spins and random moves), and the best of those in the main cell. HSE06 then relaxed the best few at the charges that might be stable, with further starts where a carrier might settle on one atom. In the main cell the lowest states' energies add r²SCAN's change from that k-point to a 2×2×2 mesh. Charged cells have Kumagai and Oba's correction (Phys. Rev. B 89, 195205), by our own code, with the static permittivity. Band edges are the perfect crystal's in the same functional, a hybrid's from a coarse mesh plus r²SCAN's change to a fine one, and they aren't shifted to the measured gap. As a check of the size, r²SCAN's lowest structures were relaxed again in the large cell. There is no spin–orbit coupling, dispersion term or vibrational energy. Each run's spin is collinear and fixed. Open shells with no net spin were tried only on dangling bonds in a covalent crystal, or where some moments had turned over by themselves. Holes on separate anions were mostly tried only with parallel spins, so their net spin is undecided.", "known_error": "Against 60 measured levels of pairs, most of them in Si and none a deep one in an oxide, this method's HSE06 missed by 0.09 eV on average and by at most 0.42, so close levels or spins may be in the wrong order, and 14 of the 60 came out metastable or at or beyond a band's edge. Against 18 measured binding energies HSE06 missed by 0.21 eV on average and by at most 0.74, nearly always binding too strongly. Other functionals' values weren't checked against measurements. Levels in wide-gap oxides and nitrides are probably less sure, since they move with the share of exact exchange. The large cell moved about 95% of r²SCAN's levels and bindings by 0.09 eV or less, though it tends to move a layered host's further. Searching 61 defects again, with three times the random moves, found a lower state in HSE06 for 5 of them, by 0.2 to 0.5 eV, and at 7 of 183 stable charges.", "definitions": "The two parts are nearest neighbours of their kinds of site, and an interstitial lies beside its partner or on an atom beside it. A binding energy is the separate parts' energy less the pair's, so it's positive where they attract. At a fixed charge the parts share it in the cheapest way that their counted states allow, which may leave a hole (h⁺) or an electron (e⁻) to the crystal. At a given Fermi level each has its own stable charge, and electrons come and go at that level. A neutral defect is the lowest of its neutral state and its charged ones with their carriers given to the crystal, at the band's edge or self-trapped. Each charge has the lowest sites, shape and spin that were found for it, so a level may join states on unlike sites. Levels are thermodynamic. Stable charges, structures and unlabelled values are HSE06's. A level at or just beyond an edge is of a localised state, and may lie inside the real gap, above all where HSE06's is too narrow. Another functional's values are for the same charges, from its own valence band, and may lie outside its own gap. They're left out where no such state was obtained in it, or its lowest isn't counted. A state isn't counted if a carrier has over 30% of its weight spread on the far half of the atoms, so shallow, hydrogen-like levels are missing, and such a donor or acceptor shows as charged across the gap. Nor is one in which the host breaks down at an extreme charge, by joining its anions with more holes than the parts bring or by further atoms leaving their sites, though most that have a milder charge's shape do count, as do most pairs with v_O at +2. Such states weren't searched in full. A state's energy is its cell's less the perfect cell's, with its electrons exchanged at the valence band's top and no reservoir for its atoms. Its nearest atoms are in Å from its middle. An atom's moment is the spin in its share of the cell, which can be a neighbour's dangling bond's. A small v is a vacancy.", "notes_with_values_in_HSE06_unless_they_name_another_method": [], "band_gap_eV": {"HSE06": 3.14, "r2SCAN": 2.6}, "binding_energies": {"at_fixed_charge": [{"reaction": "C_Si(0) + N_C(+1) → C_Si–N_C(+1)", "binding_eV": {"HSE06": 0.06, "r2SCAN": 0.18, "r2SCAN_in_the_large_cell": 0.19}}, {"reaction": "C_Si(0) + N_C(+1) + e⁻ → C_Si–N_C(0)", "binding_eV": {"HSE06": 1.43}}, {"reaction": "C_Si(0) + N_C(+1) + 2 e⁻ → C_Si–N_C(-1)", "binding_eV": {"HSE06": 1.73}}], "by_fermi_level_in_HSE06": [{"fermi_level": "the valence band's top", "reaction": "C_Si(0) + N_C(+1) → C_Si–N_C(+1)", "binding_eV": {"HSE06": 0.06}}, {"fermi_level": "mid-gap", "reaction": "C_Si(0) + N_C(+1) → C_Si–N_C(+1)", "binding_eV": {"HSE06": 0.06}}, {"fermi_level": "the conduction band's bottom", "reaction": "C_Si(0) + N_C(+1) + 2 e⁻ → C_Si–N_C(-1)", "binding_eV": {"HSE06": 1.73}}], "between_neutral_defects_in_HSE06": {"binding_eV": {"HSE06": 1.43}, "with_their_carriers_in_the_crystal": ["N_C(+1)"]}, "further_apart_in_r2SCAN": {"charge": 1, "about": "Some pairings beyond nearest neighbours, on the nearest pair's kinds of site, each relaxed once at its spin, with no search. A negative energy means that it's bound more strongly.", "pairings": [{"sites_apart_Å": 3.61, "energy_above_the_nearest_pair_eV": {"r2SCAN": 0.12}}]}}, "stable_charges_in_HSE06": [1, 0, -1], "charge_transition_levels": [{"transition": "(+1/0)", "above_valence_band_eV": {"HSE06": 1.77, "r2SCAN": 1.36, "r2SCAN_in_the_large_cell": 1.36}, "below_conduction_band_in_HSE06_eV": 1.37}, {"transition": "(0/-1)", "above_valence_band_eV": {"HSE06": 2.85, "r2SCAN": 2.48, "r2SCAN_in_the_large_cell": 2.46}, "below_conduction_band_in_HSE06_eV": 0.29}], "parts_alone": {"C_Si": {"stable_charges_in_HSE06": [0], "charge_transition_levels": []}, "N_C": {"stable_charges_in_HSE06": [1], "charge_transition_levels": []}}, "states": [{"method": "HSE06, with r²SCAN's change to the finer mesh in its energy", "charge": 1, "stable_for_fermi_levels_eV": [0.0, 1.77], "net_spin_μB": 0, "structure": "One C lies 0.48 Å from a 4-fold site of Si, with 3 C at 1.52 to 1.53 Å. One N lies on a 4-fold site of C, with 3 Si at 1.78 Å. Those two atoms are 2.65 Å apart.", "energy_eV": {"HSE06": 253.601}, "of_which_Kumagai_Oba_correction_eV": 0.094, "nearest_atoms": ["C -1.08 -0.62 0.45", "N 1.08 0.62 -0.45", "C -0.75 -1.95 -0.22", "C -2.06 0.32 -0.22", "C -0.75 -0.44 1.93", "Si 0.90 0.52 -2.21", "Si 2.41 -0.35 0.24", "Si 0.90 2.26 0.24"], "next_state_found": {"method": "HSE06, with r²SCAN's change to the finer mesh in its energy", "higher_by_eV": {"HSE06": 0.17}, "net_spin_μB": 0, "structure": "One C lies 0.48 Å from a 4-fold site of Si, with 3 C at 1.52 to 1.54 Å. One N lies on a 4-fold site of C, with 3 Si at 1.78 to 1.79 Å. Those two atoms are 2.61 Å apart."}}, {"method": "HSE06, with r²SCAN's change to the finer mesh in its energy", "charge": 0, "stable_for_fermi_levels_eV": [1.77, 2.85], "net_spin_μB": 1, "structure": "One C lies 0.54 Å from a 4-fold site of Si, with 3 C at 1.56 to 1.57 Å. One N lies 0.33 Å from a 4-fold site of C, with 3 Si at 1.76 to 1.77 Å. Those two atoms are 2.76 Å apart. Its largest moments, in μB, are 0.59 on C.", "energy_eV": {"HSE06": 255.371}, "of_which_Kumagai_Oba_correction_eV": 0, "nearest_atoms": ["C -1.12 -0.65 0.47", "N 1.12 0.65 -0.47", "C -0.76 -0.44 1.97", "C -0.76 -2.00 -0.24", "C -2.11 0.34 -0.24", "Si 0.91 0.53 -2.21", "Si 0.91 2.26 0.23", "Si 2.41 -0.34 0.23"], "next_state_found": {"method": "HSE06, with r²SCAN's change to the finer mesh in its energy", "higher_by_eV": {"HSE06": 0.1}, "net_spin_μB": 1, "structure": "One C lies 0.54 Å from a 4-fold site of Si, with 3 C at 1.56 to 1.57 Å. One N lies on a 4-fold site of C, with 3 Si at 1.77 to 1.78 Å. Those two atoms are 2.72 Å apart. Its largest moments, in μB, are 0.59 on C."}}, {"method": "HSE06, with r²SCAN's change to the finer mesh in its energy", "charge": -1, "stable_for_fermi_levels_eV": [2.85, 3.14], "net_spin_μB": 0, "structure": "One C lies 0.80 Å from a 4-fold site of Si, with 3 C at 1.60 to 1.61 Å. One N lies 0.33 Å from a 4-fold site of C, with 3 Si at 1.76 to 1.77 Å. Those two atoms are 3.01 Å apart.", "energy_eV": {"HSE06": 258.217}, "of_which_Kumagai_Oba_correction_eV": 0.222, "nearest_atoms": ["C -1.22 -0.71 0.51", "N 1.22 0.71 -0.51", "C -0.64 -0.37 1.96", "C -2.02 0.43 -0.30", "C -0.64 -1.97 -0.30", "Si 1.01 0.58 -2.25", "Si 1.01 2.32 0.19", "Si 2.51 -0.28 0.19", "Si -2.13 -1.23 2.67", "Si -3.60 -0.38 0.27", "Si -2.13 -2.93 0.27"], "next_state_found": {"method": "HSE06, with r²SCAN's change to the finer mesh in its energy", "higher_by_eV": {"HSE06": 0.18}, "net_spin_μB": 0, "structure": "One N lies on a 4-fold site of C, with 3 Si at 1.77 Å. One C lies 0.77 Å from a 4-fold site of Si, with 3 C at 1.58 to 1.60 Å. Those two atoms are 2.94 Å apart."}}], "search": {"charges_tried": [-3, -2, -1, 0, 1, 2, 3], "r2SCAN_relaxations_in_the_small_cell": 341, "r2SCAN_relaxations_in_the_main_cell": 22, "HSE06_relaxations": 10}, "host_crystal": {"lattice": "relaxed in r²SCAN", "primitive_cell_Å": ["3.0775 0.0000 0.0000", "-1.5388 2.6652 0.0000", "0.0000 0.0000 10.0765"], "atoms_Å": ["Si 0.0000 0.0000 10.0762", "Si 0.0000 0.0000 5.0380", "Si 0.0000 1.7768 2.5194", "Si 1.5388 0.8884 7.5577", "C 0.0000 0.0000 1.8885", "C 0.0000 0.0000 6.9268", "C 0.0000 1.7768 4.4143", "C 1.5388 0.8884 9.4526"], "static_permittivity_in_r2SCAN_xx_yy_zz": [9.7, 9.7, 10.4], "supercells": {"small": {"atoms": 96, "nearest_image_Å": 10.7}, "main": {"atoms": 160, "nearest_image_Å": 12.3, "matrix": [[0, 4, 0], [2, -1, -1], [-5, -2, 0]], "k_point": [0.188, 0.145, 0.25]}, "large": {"atoms": 320, "nearest_image_Å": 15.9}}}, "run_times": ["search of many r²SCAN relaxations, four at a time, in the small cell, 10 runs (96 atoms): 489 to 1,857 s each on 16 vCPUs (AMD EPYC, Intel Xeon).", "r²SCAN relaxation, in the main cell, 24 runs: 28 to 85 s each on 8 vCPUs (AMD EPYC, Intel Xeon).", "HSE06 band edges, in the primitive cell (8 atoms): 8 s on 32 vCPUs (AMD EPYC).", "r²SCAN band edges, in the primitive cell, 2 runs (8 atoms): 6 to 10 s each on 32 vCPUs (AMD EPYC).", "HSE06 relaxation, in the main cell, 11 runs: 5 to 9 s each on one H100.", "r²SCAN single point, in the main cell on 2×2×2 k-points, 20 runs: 32 to 109 s each on 16 vCPUs (AMD EPYC).", "r²SCAN single point, in the main cell, 8 runs: 19 to 61 s each on 8 vCPUs (AMD EPYC).", "r²SCAN relaxation, in the large cell: 31 s on 32 vCPUs (AMD EPYC).", "r²SCAN relaxation, in the large cell, 3 runs: 4 to 6 s each on one H100."]}